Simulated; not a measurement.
{"film": "amorphous Ga–Zn oxide (Ga:Zn = 1:5)", "defect": "one added H", "method": "Plane-wave PAW DFT in VASP 6.6.1, with the potentials In_d, Ga_d_GW, Zn, O and H, at 450 eV, in a periodic amorphous cell of about 72 metal atoms, made self-consistent at the one k-point (¼, ¼, ¼). Each run begins with a rough one in PBEsol, which in a charged cell gives a BRMIX warning, as it starts from neutral atoms. Every run is a single point at a structure that r²SCAN relaxed in our DFT code, in a cell that a learned potential had quenched. A defect's structure is a minimum from a search about one site. It needn't be the lowest there, nor its charge the stable one. The cell has one defect for about 100 O, and a uniform background cancels any charge. Its O are matched to the perfect film's by the least movement, which also names any vacant site, and a distance from the defect is from the nearest of that site and its H. r²SCAN and LAK are meta-GGAs, and HSE06 is a screened hybrid. A quadrupole coupling, as NMR sees it, is C_Q = eQV_zz/h, where V_zz is the largest principal value in size of the electric field gradient at the nucleus, with the atoms at rest and no spin. η is that tensor's asymmetry, from 0 to 1, and near 1 the sign of C_Q means little. Q is 2.85783 for ²H, −25.58 for ¹⁷O, 772 for ¹¹⁵In, 107 for ⁷¹Ga and 122 for ⁶⁷Zn, in mb (Pyykkö, Mol. Phys. 116, 1328, 2018), the last good to 8%. The cores are frozen, so their polarisation is left out. The atoms described are any H, any hydroxyl's O, the nearest metal to any H on metal and, where electrons are trapped, the nearby metal or pair of metals whose spheres gain most s electrons in r²SCAN. Beside an H, those must also match the metals that hold the electrons in our DFT code. If that leaves no O or no metal, the most changed one is added, which is that within 4 Å whose 1s level the defect moves most, up or down. In, Ga and Zn count as bonded to O within 2.65, 2.35 and 2.5 Å, and to H within 2.45, 2.2 and 2.25, and H to O within 1.3.", "film's_making": "The film is modelled by 7 cubic, periodic and stoichiometric cells of 150 atoms, with no surface and no hydrogen of their own. A learned potential cooled each from a melt, at 30 K/ps from 1,900 to 700 K, at no pressure. Most compositions were cooled more slowly, but those like this one then tend to crystallise. 1 more of this film's cells was dropped for beginning to crystallise. r²SCAN relaxed the cells to zero pressure, though a cube keeps a shear stress of about 1 GPa, and aged them: it put a vacancy (neutral, and +2) or a proton at each O, or a hydride beside each metal atom, relaxed, undid that and relaxed again, and kept any form that was over 0.04 eV lower with no O–O or metal–metal bond. A wider search can still find lower ones. A sputtered or ALD film isn't made so, and its structure may differ.", "known_errors": "Against PySCF's r²SCAN with all electrons in 11 small molecules, the gradients at In, Ga and Zn were on average 10 to 12% too small with the usual potentials, and 2 to 4% with semicore ones, which free the next s and p shells. With either they were about 4% too small at O, and 3% too large at H. In four cells of amorphous InGaZnO₄, semicore potentials raised In's by 10%, Ga's by 9% and Zn's by 4%. No value here is corrected for that. In five defects' cells with the usual potentials, a cutoff of 600 eV or four k-points moved an element's in r²SCAN by under 1% on average. No larger cell was tried, and no second code has repeated a film.", "lab_check": "Against seven measured couplings of Zn, Ga and O in crystalline oxides and hydroxides, r²SCAN's median miss was 20%, which misses our bar of 15%, LAK's 20% and HSE06's 18%. r²SCAN's were 20 to 26% too small at three Ga, 43% at the one Zn, and up to 17% too large at three O. With semicore potentials, which we tried afterwards, its median miss was 18%. We found none at In or H, or in a film.", "series": "Quadrupole couplings: added H atoms in amorphous Ga–Zn oxide (Ga:Zn = 1:5)", "cell": {"name": "cell 4, site 130", "atoms_with_no_defect": "Ga12 Zn60 O78", "side_Å": 12.46, "film's_density_g/cm³": 5.27}, "charge": "−1", "hydrogen_is": "a hydroxyl", "atoms_within_4_Å_of_the_defect_or_described_below,_by_their_numbers_in_this_cell,_xyz_in_Å": "H 150: 0.00 0.00 0.00; O 115: -0.14 -0.96 -0.22; O 135: 0.39 1.52 0.49; Zn 18: 1.75 -1.22 -0.95; Zn 17: -1.11 -1.07 1.90; Zn 21: -2.14 -0.83 -0.94; Ga 0: -0.22 2.28 -1.11; O 113: -1.70 1.08 -1.68; Zn 70: 2.16 1.02 1.33; O 130: 2.51 -1.00 0.88; Zn 36: -1.00 2.17 1.70; O 94: -2.64 -1.43 0.90; O 137: -1.30 0.58 2.93; Ga 6: 1.59 -2.32 1.78; O 100: 2.83 0.12 -1.92; O 114: 0.14 -2.09 2.91; O 132: 1.84 -3.06 -1.51; O 85: -1.15 3.69 -0.30; Zn 59: -0.75 1.63 -3.46; O 82: 1.96 0.92 3.27", "about_this_form": ["Its H is bonded as at charge +1, and metals nearby trap the two further electrons. Except in Ga-rich films with no In, such forms nearly always lie over their site's form at +1 in HSE06, even with the Fermi level at the conduction edge.", "The film doesn't go back once this defect is undone, so its changes include a lasting rearrangement."], "nuclei": [{"nucleus": "²H of atom 150", "is": "a hydroxyl's H", "neighbours_(and_how_many_O_each_metal_has)": "nearest O at 0.995 and 1.65 Å; its O has Zn at 2.04 Å (4 O), Zn at 2.12 Å (5 O), Zn at 2.34 Å (4 O)", "C_Q_MHz": {"r²SCAN": 0.202, "LAK": 0.199, "HSE06": 0.202}, "η": {"r²SCAN": 0.05, "LAK": 0.05, "HSE06": 0.05}}, {"nucleus": "¹⁷O of atom 115", "is": "a hydroxyl's O", "neighbours_(and_how_many_O_each_metal_has)": "Zn at 2.04 Å (4 O), Zn at 2.12 Å (5 O), Zn at 2.34 Å (4 O); H at 0.995 Å", "from_the_defect_Å": 1.0, "in_the_perfect_film": "Ga at 1.83 Å (4 O), Zn at 1.94 Å (4 O), Zn at 2.00 Å (4 O)", "moved_from_there_Å": 2.43, "in_the_perfect_film_in_r²SCAN": {"C_Q_MHz": 4.09, "η": 0.49}, "C_Q_MHz": {"r²SCAN": -3.47, "LAK": -3.87, "HSE06": -3.54}, "η": {"r²SCAN": 0.89, "LAK": 0.73, "HSE06": 0.9}}, {"nucleus": "⁷¹Ga of atom 0", "is": "a metal with a share of the trapped electrons", "neighbours": "O at 1.88, 1.88 and 1.99 Å; nearest metal Zn at 2.50 Å", "from_the_defect_Å": 2.54, "in_the_perfect_film": "O at 1.79, 1.83, 1.87 and 1.90 Å; nearest metal Zn at 2.79 Å", "moved_from_there_Å": 0.53, "s_electrons_gained_in_r²SCAN": 0.1, "in_the_perfect_film_in_r²SCAN": {"C_Q_MHz": -19.6, "η": 0.19}, "C_Q_MHz": {"r²SCAN": -22.0, "LAK": -23.2, "HSE06": -23.7}, "η": {"r²SCAN": 0.52, "LAK": 0.5, "HSE06": 0.52}}], "other_atoms_within_4_Å": {"columns": "the atom (and its neighbours), its distance from the defect in Å, C_Q in MHz in the perfect film in r²SCAN, the same here in r²SCAN, LAK and HSE06, and η here in r²SCAN", "rows": ["O 135 (GaZn2) 1.65 5.15 4.08 3.85 4.21 0.44", "Zn 18 (4 O) 2.33 47.1 15.4 15.8 15.8 0.47", "Zn 17 (4 O, was 3 O) 2.45 57.6 40.1 40.9 40.7 0.59", "Zn 21 (5 O, was 4 O) 2.48 23.7 14.7 15.0 14.9 0.45", "O 113 (GaZn3) 2.62 -2.73 -3.23 -3.04 -3.27 0.32", "Zn 70 (4 O) 2.74 12.5 16.2 16.5 16.6 0.83", "O 130 (GaZn3) 2.84 -2.71 -2.66 -2.57 -2.76 0.41", "Zn 36 (4 O) 2.93 23.9 21.5 21.9 21.8 0.78", "O 94 (Zn4) 3.13 2.12 -1.23 -1.09 -1.31 0.85", "O 137 (Zn4) 3.25 1.99 1.13 0.98 1.17 0.69", "Ga 6 (4 O) 3.33 -16.8 -16.4 -16.5 -17.2 0.39", "O 100 (Ga2Zn) 3.42 4.83 5.76 5.31 5.96 0.13", "O 114 (GaZn3) 3.58 3.90 3.58 3.43 3.68 0.43", "O 132 (GaZn3, was Zn3) 3.88 3.21 -2.03 -1.91 -2.11 0.41", "O 85 (GaZn3) 3.88 2.22 -1.55 -1.49 -1.58 0.69", "Zn 59 (4 O, was 5 O) 3.90 -39.0 -17.4 -18.2 -18.4 0.49", "O 82 (Zn4) 3.93 -1.54 -1.77 -1.64 -1.84 0.66"]}, "run_times": ["r²SCAN ground state, with core levels and field gradients, in VASP, 2 runs (150 to 151 atoms): 445 to 489 s each on 16 vCPUs (AMD EPYC).", "LAK ground state, with core levels and field gradients, in VASP (151 atoms): 418 s on 16 vCPUs (Intel Xeon).", "HSE06 ground state, with core levels and field gradients, in VASP (151 atoms): 2,459 s on 16 vCPUs (Intel Xeon)."]}